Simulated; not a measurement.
{"formula": "CaZn2P2", "space_group": "P-3m1", "property": "surface energy and band edges", "of": {"face": "(1 0 -1 1)", "termination": "Zn, with P at 0.71 Å beneath it as cut"}, "method": {"name": "r²SCAN on a slab, with HSE06 for the band edges that are marked so", "program": "dft", "known_error": "In our tests on ten faces, ionisation energies were on average 0.4 eV off in HSE06 and 0.8 in r²SCAN, and up to 1.1 and 1.7 too low (MgO), and seven faces' affinities 0.3 and 0.4 eV off on average, and up to 0.9 and 1.2; the surface energy is untested."}, "notes": ["The slab is bare and stoichiometric. A learned potential (PET-OMat) chose its cut and starting positions, from which r²SCAN relaxed it, with its middle held. A reconstruction may have been missed.", "The remaining notes are on the crystal's structure and ground state.", "The gap in r²SCAN is typically 20 to 30% too narrow, by our tests."], "structure": {"cell": {"a": 4.013, "c": 6.812}, "sites": [["Ca", "1a", 0, 0, 0], ["Zn", "2d", "1/3", "2/3", 0.3668], ["P", "2d", "1/3", "2/3", 0.7367]], "relaxed_in": "r²SCAN", "starting_structure": "a measured one from the Crystallography Open Database", "slab": {"atoms": 35, "thickness_A": 21.7, "surface_cell": {"a": 4.01, "b": 7.91, "gamma": 75.3}}}, "values": {"surface_energy_J_per_m2": 0.55, "ionisation_energy_eV": 3.94, "electron_affinity_eV": 2.82, "ionisation_energy_hse06_eV": 4.13, "electron_affinity_hse06_eV": 2.61, "gap_at_face_eV": 1.12, "tensile_surface_stress_averaged_over_directions_N_per_m": 0.5, "outer_atoms_move_out_from_slab_middle_A": {"Zn": -0.5}}, "measured": ["Measured on Ca(ZnP)2 (P-3m1): ionisation energy 5 eV (powder, photoelectron yield spectroscopy)."], "ground_state": {"method": "r²SCAN", "program": "dft", "energy_above_hull_meV_per_atom": 0, "magnetic_order": "none"}, "notes_on_the_results": {"notes": ["The cut breaks 6.5 Ca–P (2.93 Å) and 6.5 Zn–P (2.42 Å) bonds per nm², besides 3.3 Zn–Zn (2.94 Å) contacts, for the two new faces together."]}, "run_times": {"this_property": ["The learned potential PET-OMat, first guess at the structure, which DFT may not use (5 atoms): 9 s on 4 vCPUs (AMD EPYC).", "The learned potential PET-OMat, screening and relaxations of candidate slabs, 3 runs (at most 128 atoms): from 32 s (1 face) to 2.7 min (12 faces) on 16 vCPUs, summing to 3.9 min.", "r²SCAN relaxation in a fixed cell, 3 runs (16 k-points, cell with vacuum): from 6 s (15 atoms, 2 steps) to 43 s (25 atoms, 5 steps) on 4 vCPUs, summing to 56 s.", "r²SCAN relaxation in a fixed cell, 5 runs (cell with vacuum): from 13 s (35 atoms, 16 k-points, 3 steps) to 75 s (90 atoms, 4 k-points, 5 steps) on 16 vCPUs (AMD EPYC), summing to 2.7 min.", "r²SCAN single point, 10 runs: from 3 s (10 atoms, 25 k-points, cell with vacuum) to 26 s (30 atoms, 6 k-points, cell with vacuum) on 4 vCPUs, summing to 1.8 min.", "r²SCAN single point, 6 runs (cell with vacuum): from 11 s (30 atoms, 15 k-points) to 53 s (90 atoms, 9 k-points) on 16 vCPUs (AMD EPYC), summing to 2.4 min.", "r²SCAN single point with band energies, 3 runs: from 5 s (5 atoms, 196 k-points, bands at 1 k-point) to 11 s (15 atoms, 25 k-points, bands at 16 k-points, cell with vacuum) on 4 vCPUs (AMD EPYC), summing to 22 s.", "r²SCAN single point with band energies, 3 runs (cell with vacuum): from 38 s (35 atoms, 15 k-points, bands at 32 k-points) to 1.9 min (90 atoms, 9 k-points, bands at 17 k-points) on 16 vCPUs (AMD EPYC), summing to 3.4 min.", "HSE06 single point with band energies (5 atoms, 196 k-points, bands at 2 k-points): 14 s on 16 vCPUs (AMD EPYC).", "HSE06 single point, 3 runs (cell with vacuum): from 16 s (10 atoms, 9 k-points) to 4.5 min (25 atoms, 9 k-points) on 16 vCPUs (AMD EPYC), summing to 8.7 min.", "HSE06 single point (60 atoms, 4 k-points, cell with vacuum): 27 min on 32 vCPUs (AMD EPYC).", "Together these used 20 vCPU-hours.", "These runs were for 4 cuts of its faces together."]}}